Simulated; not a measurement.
{"formula": "SrCo(CO3)2", "space_group": "P-1", "property": "magnetic ordering temperature, exchange couplings and magnons", "method": {"name": "r²SCAN+U (U = 2.3 eV on Co) fit to collinear orders' energies, with a classical Monte Carlo", "program": "The DFT code and UppASD 6.0.2", "known_error": "On oxides and fluorides with a U it was mostly too low, and came within a quarter of the measured ordering temperature for 7 of 9 in our first test but only 1 of 11 in a second, where it gave 0.1 to 2 times the measured one, and it was far too high for a ferromagnetic iodide."}, "notes": ["The couplings are from the energies of collinear orders, with the relaxed crystal held. 17 runs were made, in cells of up to 40 atoms. The k-meshes have 24 to 40 points.", "The magnons are from linear spin-wave theory without anisotropy.", "The Curie–Weiss temperature is much rougher than an ordering temperature, and can have the wrong sign where couplings compete.", "A coupling's neighbours are the number of such pairs that an atom of its first site has, on average.", "With the same couplings, quantum spins S would have mean-field and Curie–Weiss temperatures (S + 1)/S times as large as these classical ones.", "With a U the couplings and magnons may still be too strong. Classical spins order too low, which can hide that in the temperature.", "The remaining notes are on the crystal's structure and ground state.", "The crystal's structure is within 0.1 Å of space group R-3.", "In our tests on oxides, the gap in r²SCAN with a U missed measured ones by 0.5 eV on average, and was about as often too wide as too narrow.", "r²SCAN+U can choose the wrong magnetic order, or give one to a crystal that really has none.", "With a U, an order of the d orbitals can distort a crystal far more than it really does."], "caution": "Some of these results are doubtful; see the notes after them.", "values": {"neel_temperature_K": 6.1, "mean_field_temperature_K": 13, "curie_weiss_temperature_K": -13, "model_keeps_the_order": true, "magnon_bandwidth_meV": 2.2, "fastest_magnon_speed_km_per_s": 1.5, "slowest_magnon_speed_km_per_s": 0.13, "mean_spins_with_what_they_induce_μB": {"Co": 3.0}, "chief_couplings": [{"pair": "Co–Co", "distance_Å": 4.91, "neighbours": 2, "spins": "opposed", "J_meV": -1.12}, {"pair": "Co–Co", "distance_Å": 4.91, "neighbours": 2, "spins": "parallel", "J_meV": -0.01}, {"pair": "Co–Co", "distance_Å": 4.94, "neighbours": 2, "spins": "opposed", "J_meV": -0.55}, {"pair": "Co–Co", "distance_Å": 6.23, "neighbours": 2, "spins": "opposed", "J_meV": 0.0}, {"pair": "Co–Co", "distance_Å": 7.89, "neighbours": 2, "spins": "opposed", "J_meV": -0.01}]}, "structure": {"cell": {"a": 4.904, "b": 4.908, "c": 6.219, "alpha": 90.47, "beta": 112.91, "gamma": 119.58}, "sites": [["Sr", "1a", 0, 0, 0], ["Co", "1g", 0, 0.5, 0.5], ["C", "2i", 0.4783, 0.2378, 0.7183], ["O", "2i", 0.2352, 0.5293, 0.2756], ["O", "2i", 0.2485, 0.2903, 0.7236], ["O", "2i", 0.4325, 0.9569, 0.7242]], "relaxed_in": "r²SCAN+U (U = 2.3 eV on Co)", "starting_structure": "a guess, made by putting other elements into a known structure and scaling its cell"}, "ground_state": {"method": "r²SCAN+U", "program": "dft", "energy_above_hull_meV_per_atom": 26, "magnetic_order": "antiferromagnetic"}, "notes_on_the_results": {"notes": ["They are fitted to E = −Σ J e·e over pairs of unit vectors, so a positive J favours parallel spins. There are 7 couplings, out to 7.9 Å, which take in those of longer bonds. Of the couplings, 2 are too small to tell from none, and taken as none. The fit misses the energies by 0.00 meV per spin, where those energies span 3.4 meV per spin.", "All of one atom's couplings add up to: Co +3.35 meV. In such a sum each counts as positive where it favours this order. In the model, parallel spins lie 3.4 meV per spin above this order, with the structure held.", "In the model this order is stable against every small turn, so no spiral, canting or other order lies lower.", "In one direction its order has next to no stiffness, since its layers or chains are hardly coupled or since couplings cancel, and a lone layer or chain of such spins never quite orders. So the Monte Carlo's figure is only an estimate: the temperature at which the order spreads across the finite sample that was simulated, or across one of its layers. Whether and where the real crystal orders would depend on its anisotropy and on quantum fluctuations, which are left out.", "The remaining notes are on the crystal's structure and ground state.", "The crystal's relaxation began in space group R-3 with 10 atoms in the primitive cell, and didn't keep that symmetry."]}, "run_times": {"this_property": ["r²SCAN+U single point, 17 runs (spin-polarised): from 9 s (20 atoms, 40 k-points) to 26 s (40 atoms, 24 k-points) on 16 vCPUs (AMD EPYC), summing to 5.0 min.", "UppASD, classical Heisenberg Monte Carlo temperature scan with the model's ground state and spin waves (2 spins and 10 couplings per cell, supercells of some thousands of spins): 30 s on 16 vCPUs (AMD EPYC).", "Together these used 89 vCPU-minutes."]}}